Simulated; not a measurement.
{"defect": "a vacancy of In", "place": "6.5 Å into the InP from interface 2, the lower cation-terminated (001) face of InP under HfO₂", "stack": "HfO₂ on In-terminated InP(001)", "series": ["the In vacancy in a stack of HfO₂ on In-terminated InP(001), by its depth at interface 2, the lower cation-terminated (001) face of InP under HfO₂"], "model": "The clean cell has 221 atoms and is 11.8 × 11.8 Å in the plane. It repeats 16 Å of InP and 12 Å of amorphous HfO₂, with no vacuum. The cell is a periodic stack of 16 Å of InP(001), at its own r²SCAN lattice in the plane, and 12 Å of amorphous HfO₂, of about 9.7 g/cm³. The channel's two faces have 36 In–O and 2 In–H bonds. Two of the crystal's own bonds beside them have opened. The film has just enough oxygen to close every shell. The learned potentials NEP89 and PET-MAD melted the film and cooled it over about 160 ps, with restraints that kept the faces' chosen bonds, the layers and a small dipole, and kept it from crystallising. It was chosen from several such quenches for a clean gap and a weak field in the channel, in r²SCAN. r²SCAN made and undid 24 defects in it, to let it settle, and relaxed its atoms and its period. A real interface has many local structures, and this is only one model.", "method": "Plane-wave PAW DFT in our DFT code, with waves that fade out about a cutoff of 510 eV and end at 561, the one k-point (¼, ¼, ¼) and 0.01 eV of Gaussian smearing. The meta-GGA r²SCAN and the screened hybrid HSE06 each relaxed all the atoms, at a fixed lattice. The learned potential PET-MAD, which knows no charge, relaxed 70 starts near this site and proposed 28 forms. Rough neutral single points, and then the relaxed states' orbitals, suggested which charges could be stable with the Fermi level between about -0.2 and 1.6 eV on HSE06's scale below. No charge past ±4 was tried, nor past ±2 in a cell that differs from the clean one only by an O atom or an added H. r²SCAN relaxed the likeliest forms, and some that were built by rule, with the charge +3, +2, +1, 0, −1, −2 or −3. In each charge that it held, it also relaxed any new form among the lowest two that another learned potential found from those forms and 32 or more distortions. That search had two rounds, whose starts and forms are counted together, repeats included. The second had more and other distortions, and handed up to twice as many forms to r²SCAN. HSE06 relaxed the lowest of them and further starts, with the charge +3, +2, +1, 0, −1, −2 or −3. Each charge's lowest state was then solved again, in every functional, with a free spin and a search for lower electronic states. A charge counts only if it stays at the defect. Its periodic images are removed by this study's own solution of Komsa and Pasquarello's model, with a Gaussian charge and a fitted dipole between layers of calculated permittivity, lined up at the far atoms. As a check, HSE06 relaxed each state again in a cell of twice the area, without that search. A layer's band edges are calculated apart, in the same functional on a k-mesh, and lined up by the potential at its inner atoms. They are the bulk material's, and lack a thin layer's confinement, though a monolayer's are those of the lone sheet. A crystal's have r²SCAN's shift from spin–orbit coupling, which nothing else has, and a glass's lie in the tails of its bands. No energy has vibrations or temperature.", "known_errors": "Against 10 measured levels of dangling bonds at Si and SiC under SiO₂, HSE06 was 0.58 eV off on average (28% of the gap). That failed our check, as it did no better between like cases than predicting no change. On Si its +1/0 levels were on average 0.31 eV too low (28%), and its 0/−1 levels 0.13 eV too high (12%). On SiC those of a C adatom over a second-layer C, which may not be the measured centre, were 2.01 eV too high (62%). Against 46 measured levels of main-group defects in bulk crystals, placed in the middle of such stacks' channels, HSE06 gave a value for 43, and was 0.13 eV off on average (7% of the gap). That missed our marks, but beat predicting no change between like cases. Against 24 measured levels of transition metals placed likewise, HSE06 was 0.18 eV off on average (13% of the gap). That passed our check. Against 9 measured levels in insulators, which are less surely assigned, HSE06 gave a value for 7, and was 0.54 eV off on average (8% of the insulator's calculated gap), mostly too low. That missed our marks, but beat predicting no change between like cases. Against 36 measured valence offsets at insulators, HSE06 was 0.73 eV off on average (36% of their size), mostly too low. That missed our marks, but beat predicting no change between like cases. HSE06's isotropic hyperfine couplings were a median of 22% from 9 measured ones. That missed our marks, but beat predicting no change between like cases. This stack's HSE06 barrier for holes from InP into amorphous HfO₂, as a mean over its interfaces, is 0.15 eV (8%) under one laboratory's measurement. This stack's HSE06 barrier for electrons from the valence edge of InP into amorphous HfO₂, as a mean over its interfaces, is 0.01 eV (0%) over one laboratory's measurement. A 4×4 k-mesh moved r²SCAN's formation energies of seven defects by up to 0.03 eV (about 1%) in a stack on Si that is 12 Å wide, and a Si vacancy's by 0.18 eV (about 5%) in one of 11 Å. The search for forms had one round unless the method says two, and it can miss a lower one, above all in a glass. After one round, a harder search put some charge over 0.1 eV lower in r²SCAN in 18 of 70 random defects, by 0.55 eV on average (19% of those formation energies) and up to 1.3. After two, a third round did so in 8 of 50 others, by 0.47 eV on average (23% of those formation energies) and up to 1.0. A state with fewer than two unpaired electrons had our DFT code's light search for lower electronic states, and its standard one lowered none of 180 such states. In 139 defects, VASP's r²SCAN levels on the same structures differed by 0.02 eV on average (0.8% of the first layer's HSE06 gap).", "notes": ["In HSE06's charge +3, +2, +1, 0 and −1 a neighbouring P has moved into the vacant site and left its own, which makes another defect. So a level between such a charge and another joins two different defects.", "In charge +1 the atoms ended in different forms in HSE06 and r²SCAN, so part of their difference is one of structure.", "At a level outside the gap of InP, one of the two charges would in time give its carrier to those bands. It stays at the defect here, since this thin cell's gap is wider or its own atoms hold it."], "conventions": "Edges, levels and orbitals count from each functional's own valence edge of InP, where that layer comes nearest to the defect. A formation energy has the Fermi level there, and exchanges atoms with tetragonal In. A solid element has its r²SCAN structure, a dense k-mesh, and no spin unless it's Cr, Mn, Fe, Co or Ni. A hybrid's energy for a metal is a doubtful zero, as the program often warned there of an unstable state, and its search lowered Co and Ni by 0.1 to 0.3 eV an atom. Atoms keep their numbers in the clean stack. The near atoms' places count from the defect's centre, with z across the layers. Each is at its periodic image nearest that, so a bond may cross the cell's edge. An IAO charge is an atom's charge in our DFT code's intrinsic atomic orbitals. A distortion includes any shift of whole layers against each other, which so small a cell can exaggerate.", "the_site_in_the_clean_stack_in_HSE06": {"atoms": [{"atom": "In37", "bonds_angstrom": ["P 2.540", "P 2.549", "P 2.551", "P 2.555"], "bond_angles_degrees": [107.5, 108.2, 108.7, 109.5, 110.1, 112.9], "iao_charge": 0.32}], "distances_between_its_neighbours_angstrom": [4.1, 4.12, 4.15, 4.16, 4.17, 4.25]}, "band_edges_eV": {"HSE06": {"InP": {"valence": 0.0, "conduction": 1.32}, "amorphous HfO₂": {"valence": -1.52, "conduction": 4.04}}, "HISS": {"InP": {"valence": 0.0, "conduction": 1.7}, "amorphous HfO₂": {"valence": -1.9, "conduction": 4.46}}, "TASK": {"InP": {"valence": 0.0, "conduction": 1.78}, "amorphous HfO₂": {"valence": -1.11, "conduction": 4.21}}, "r²SCAN": {"InP": {"valence": 0.0, "conduction": 1.0}, "amorphous HfO₂": {"valence": -1.07, "conduction": 3.37}}, "G₀W₀ from HSE06, in the bulk crystal, on HSE06's scale, with no like correction to the defect's levels": {"known_error": "G₀W₀'s edges aren't shown to be better than the hybrids'. It has no vertex terms or vibrations, its gap of Si is 1.41 eV, or 26% over the 1.12 measured at room temperature, and a start from r²SCAN made seven crystals' gaps 6 to 15% narrower.", "InP": {"valence": -0.57, "conduction": 0.9}}}, "lowest held charges as the Fermi level rises through the gap of InP": {"HSE06": ["+3", "+1", "−1", "−3"], "HISS": ["+3", "+1", "−3"], "TASK": ["+3", "+1", "0", "−3"], "r²SCAN": ["+3", "+1", "−1", "−3"]}, "charge_transition_levels": [{"charges": "+3/+2", "eV": {"HSE06": 0.84, "HISS": 1.07, "TASK": 0.51, "r²SCAN": 0.51}, "against InP": {"in the gap": ["HSE06", "HISS", "TASK", "r²SCAN"]}, "in_HSE06": {"both_charges_can_be_the_lowest": false, "mass_weighted_distortion_angstrom_root_u": 12.0, "note": "The two charges differ in their bonds, so the distortion and any relaxation energy include that rebonding, which may have a barrier.", "from the edges of InP, eV": {"over_valence": 0.84, "under_conduction": 0.48}, "from the edges of amorphous HfO₂, eV": {"over_valence": 2.36, "under_conduction": 3.2}, "at the fixed atoms of charge +3": {"vertical_level_eV": 1.47, "relaxation_energy_eV": 0.63}, "at the fixed atoms of charge +2": {"vertical_level_eV": -0.16, "relaxation_energy_eV": 1.0}, "eV in a cell of twice the area": 0.78}}, {"charges": "+3/+1", "eV": {"HSE06": 0.49, "HISS": 0.71, "TASK": 0.2, "r²SCAN": 0.21}, "against InP": {"in the gap": ["HSE06", "HISS", "TASK", "r²SCAN"]}, "in_HSE06": {"both_charges_can_be_the_lowest": true, "mass_weighted_distortion_angstrom_root_u": 18.7, "note": "The two charges differ in their bonds, so the distortion and any relaxation energy include that rebonding, which may have a barrier.", "from the edges of InP, eV": {"over_valence": 0.49, "under_conduction": 0.83}, "from the edges of amorphous HfO₂, eV": {"over_valence": 2.01, "under_conduction": 3.54}, "eV in a cell of twice the area": 0.43}}, {"charges": "+2/+1", "eV": {"HSE06": 0.15, "HISS": 0.35, "TASK": -0.12, "r²SCAN": -0.1}, "against InP": {"in the gap": ["HSE06", "HISS"], "under the valence edge": ["TASK", "r²SCAN"]}, "in_HSE06": {"both_charges_can_be_the_lowest": false, "mass_weighted_distortion_angstrom_root_u": 7.1, "note": "The two charges differ in their bonds, so the distortion and any relaxation energy include that rebonding, which may have a barrier.", "from the edges of InP, eV": {"over_valence": 0.15, "under_conduction": 1.18}, "from the edges of amorphous HfO₂, eV": {"over_valence": 1.66, "under_conduction": 3.89}, "at the fixed atoms of charge +2": {"vertical_level_eV": 0.87, "relaxation_energy_eV": 0.73}, "at the fixed atoms of charge +1": {"vertical_level_eV": -0.27, "relaxation_energy_eV": 0.41}, "eV in a cell of twice the area": 0.09}}, {"charges": "+1/0", "eV": {"HSE06": 1.12, "HISS": 1.37, "TASK": 0.93, "r²SCAN": 0.8}, "against InP": {"in the gap": ["HSE06", "HISS", "TASK", "r²SCAN"]}, "in_HSE06": {"both_charges_can_be_the_lowest": false, "mass_weighted_distortion_angstrom_root_u": 8.1, "from the edges of InP, eV": {"over_valence": 1.12, "under_conduction": 0.2}, "from the edges of amorphous HfO₂, eV": {"over_valence": 2.64, "under_conduction": 2.92}, "at the fixed atoms of charge 0": {"vertical_level_eV": 0.58, "relaxation_energy_eV": 0.54}, "eV in a cell of twice the area": 1.16}}, {"charges": "+1/−1", "eV": {"HSE06": 1.09, "HISS": 1.33, "TASK": 0.97, "r²SCAN": 0.8}, "against InP": {"in the gap": ["HSE06", "HISS", "TASK", "r²SCAN"]}, "in_HSE06": {"both_charges_can_be_the_lowest": true, "mass_weighted_distortion_angstrom_root_u": 12.1, "note": "The two charges differ in their bonds, so the distortion and any relaxation energy include that rebonding, which may have a barrier.", "from the edges of InP, eV": {"over_valence": 1.09, "under_conduction": 0.23}, "from the edges of amorphous HfO₂, eV": {"over_valence": 2.61, "under_conduction": 2.95}, "eV in a cell of twice the area": 1.14}}, {"charges": "0/−1", "eV": {"HSE06": 1.06, "HISS": 1.29, "TASK": 1.01, "r²SCAN": 0.8}, "against InP": {"in the gap": ["HSE06", "HISS", "TASK", "r²SCAN"]}, "in_HSE06": {"both_charges_can_be_the_lowest": false, "mass_weighted_distortion_angstrom_root_u": 5.8, "note": "The two charges differ in their bonds, so the distortion and any relaxation energy include that rebonding, which may have a barrier.", "from the edges of InP, eV": {"over_valence": 1.06, "under_conduction": 0.26}, "from the edges of amorphous HfO₂, eV": {"over_valence": 2.58, "under_conduction": 2.98}, "at the fixed atoms of charge 0": {"vertical_level_eV": 1.51, "relaxation_energy_eV": 0.45}, "at the fixed atoms of charge −1": {"vertical_level_eV": 0.71, "relaxation_energy_eV": 0.35}, "eV in a cell of twice the area": 1.12}}, {"charges": "−1/−2", "eV": {"HSE06": 1.36, "HISS": 1.42, "TASK": 1.06, "r²SCAN": 0.97}, "against InP": {"over the conduction edge": ["HSE06"], "in the gap": ["HISS", "TASK", "r²SCAN"]}, "in_HSE06": {"both_charges_can_be_the_lowest": false, "mass_weighted_distortion_angstrom_root_u": 19.5, "note": "The two charges differ in their bonds, so the distortion and any relaxation energy include that rebonding, which may have a barrier.", "from the edges of InP, eV": {"over_valence": 1.36, "under_conduction": -0.04}, "from the edges of amorphous HfO₂, eV": {"over_valence": 2.88, "under_conduction": 2.67}, "at the fixed atoms of charge −2": {"vertical_level_eV": 0.29, "relaxation_energy_eV": 1.08}, "eV in a cell of twice the area": 1.4}}, {"charges": "−1/−3", "eV": {"HSE06": 1.14, "HISS": 1.31, "TASK": 0.94, "r²SCAN": 0.83}, "against InP": {"in the gap": ["HSE06", "HISS", "TASK", "r²SCAN"]}, "in_HSE06": {"both_charges_can_be_the_lowest": true, "mass_weighted_distortion_angstrom_root_u": 19.9, "note": "The two charges differ in their bonds, so the distortion and any relaxation energy include that rebonding, which may have a barrier.", "from the edges of InP, eV": {"over_valence": 1.14, "under_conduction": 0.18}, "from the edges of amorphous HfO₂, eV": {"over_valence": 2.65, "under_conduction": 2.9}, "eV in a cell of twice the area": 1.11}}, {"charges": "−2/−3", "eV": {"HSE06": 0.91, "HISS": 1.2, "TASK": 0.82, "r²SCAN": 0.69}, "against InP": {"in the gap": ["HSE06", "HISS", "TASK", "r²SCAN"]}, "in_HSE06": {"both_charges_can_be_the_lowest": false, "mass_weighted_distortion_angstrom_root_u": 4.3, "from the edges of InP, eV": {"over_valence": 0.91, "under_conduction": 0.41}, "from the edges of amorphous HfO₂, eV": {"over_valence": 2.43, "under_conduction": 3.13}, "at the fixed atoms of charge −2": {"vertical_level_eV": 1.32, "relaxation_energy_eV": 0.41}, "at the fixed atoms of charge −3": {"vertical_level_eV": 0.65, "relaxation_energy_eV": 0.26}, "eV in a cell of twice the area": 0.83}}], "U = E(q+1) + E(q−1) − 2E(q), in eV, by q": {"+2": {"HSE06": -0.7, "HISS": -0.73, "TASK": -0.63, "r²SCAN": -0.61}, "+1": {"HSE06": 0.97, "HISS": 1.02, "TASK": 1.05, "r²SCAN": 0.9}, "0": {"HSE06": -0.06, "HISS": -0.08, "TASK": 0.08, "r²SCAN": -0.01}, "−1": {"HSE06": 0.3, "HISS": 0.13, "TASK": 0.05, "r²SCAN": 0.18}, "−2": {"HSE06": -0.46, "HISS": -0.22, "TASK": -0.24, "r²SCAN": -0.28}}, "charge_states": [{"charge": "+3", "formation_energy_eV": {"HSE06": 1.32, "HISS": 1.25, "r²SCAN": 2.23}, "in_HSE06": {"net_spin_moment_mu_B": 0, "atoms": [{"atom": "P29", "bonds_angstrom": {"P26": 2.249, "In21": 2.602, "In38": 2.611, "In22": 2.612}, "bond_angles_degrees": [102.6, 103.8, 108.3, 110.1, 110.4, 120.1], "iao_charge": -0.17, "iao_charge_in_the_clean_stack": -0.31}, {"atom": "P42", "bonds_angstrom": {"P26": 2.258, "In53": 2.589, "In50": 2.634, "In34": 2.635}, "bond_angles_degrees": [102.3, 104.1, 108.4, 111.4, 112.9, 116.6], "iao_charge": -0.18, "iao_charge_in_the_clean_stack": -0.32}, {"atom": "P45", "bonds_angstrom": {"P26": 2.264, "In54": 2.614, "In55": 2.644, "In40": 2.655}, "bond_angles_degrees": [103.3, 106.5, 106.7, 111.4, 111.6, 116.3], "iao_charge": -0.18, "iao_charge_in_the_clean_stack": -0.32}, {"atom": "P26", "bonds_angstrom": {"P29": 2.249, "P42": 2.258, "P45": 2.264}, "bond_angles_degrees": [105.1, 106.4, 107.5], "iao_charge": 0.1, "iao_charge_in_the_clean_stack": -0.32}, {"atom": "In18", "bonds_angstrom": {"P9": 2.461, "P10": 2.534, "P25": 2.54}, "bond_angles_degrees": [112.4, 118.1, 127.6], "iao_charge": 0.44, "iao_charge_in_the_clean_stack": 0.31}, {"atom": "In23", "bonds_angstrom": {"P12": 2.511, "P13": 2.517, "P31": 2.541}, "bond_angles_degrees": [114.8, 117.2, 126.7], "iao_charge": 0.48, "iao_charge_in_the_clean_stack": 0.35}, {"atom": "In36", "bonds_angstrom": {"P41": 2.466, "P27": 2.478, "P44": 2.481}, "bond_angles_degrees": [116.3, 118.2, 120.2], "iao_charge": 0.44, "iao_charge_in_the_clean_stack": 0.31}, {"atom": "O141", "bonds_angstrom": {"Hf205": 2.077, "Hf143": 2.086, "Hf184": 2.286, "In1": 2.364}, "bond_angles_degrees": [85.5, 94.5, 99.9, 104.4, 128.1, 132.3], "iao_charge": -0.79, "iao_charge_in_the_clean_stack": -0.78}], "distances_across_the_defect_angstrom": {"P29–P26": 2.25, "P42–P26": 2.26, "P45–P26": 2.26, "P29–P45": 3.58, "P29–P42": 3.61, "P42–P45": 3.65}, "new_bonds_angstrom": {"In1–O141": 2.36, "In1–O171": 2.43, "P26–P29": 2.25, "P26–P42": 2.26, "P26–P45": 2.26}, "broken_bonds_angstrom": {"In18–P26": 4.75, "In23–P26": 4.93, "P26–In36": 4.55, "O141–Hf219": 2.97}, "largest_move_of_a_host_atom_angstrom": {"within 5 Å": 2.65, "beyond": 0.48}, "localised_orbitals": [{"eV": 2.08, "spin": "both", "filling": 0.0, "share_on_the_near_atoms": 0.52, "largest_shares": {"P26": 0.12, "P45": 0.06, "In40": 0.05, "P42": 0.04}}], "included_correction_for_periodic_images_eV": 0.39, "near_atoms_angstrom": {"P26": [0.04, -0.07, 0.05], "P45": [1.4, 1.15, 1.38], "P29": [1.42, -1.4, -1.13], "P42": [-1.17, -1.43, 1.38], "In22": [2.85, 0.02, -2.79], "In21": [0.05, -2.92, -2.74], "In40": [2.91, 2.81, -0.04], "In55": [0.03, 2.76, 2.96], "In50": [-2.81, -0.05, 2.91], "In34": [-2.83, -2.97, 0.03], "In53": [0.15, -3.08, 2.87], "In54": [3.02, -0.2, 2.92], "In38": [3.0, -3.07, 0.1], "In36": [-3.2, 3.12, 0.32], "P10": [-1.17, -1.23, -4.24], "In18": [-3.28, -0.17, -3.34], "P44": [-1.37, 4.33, 1.48], "P31": [1.47, 4.27, -1.61], "P25": [-4.32, -1.53, -1.46], "P41": [-4.42, 1.31, 1.48], "In23": [0.41, 3.17, -3.64], "P13": [1.68, 1.28, -4.72], "P27": [-4.43, 4.3, -1.47], "P12": [-1.54, 4.42, -4.61], "P9": [-4.34, 1.62, -4.66], "Hf205": [-2.93, -0.53, -7.45], "In1": [5.83, -0.11, -5.75], "O141": [-4.97, -0.45, -7.86], "Hf184": [-5.31, -2.68, -7.46], "Hf143": [5.69, 0.84, -9.02]}}, "change of HSE06's formation energy in a cell of twice the area, eV": 0.06, "higher_forms_without_the_electronic_search": {"r²SCAN": [{"eV_higher": 0.39, "net_spin_moment_mu_B": 0, "new_bonds_angstrom": {"In1–O141": 2.36, "In7–O190": 2.35, "P26–P29": 2.28, "P29–P42": 2.28, "P29–P45": 2.27}, "broken_bonds_angstrom": {"In21–P29": 4.62, "In22–P29": 4.36, "P29–In38": 4.67, "O141–Hf219": 2.96}}, {"eV_higher": 0.49, "net_spin_moment_mu_B": 0, "new_bonds_angstrom": {"P26–P45": 2.29, "P29–P45": 2.26, "P42–P45": 2.26}, "broken_bonds_angstrom": {"In40–P45": 4.65, "P45–In54": 4.63, "P45–In55": 4.67}}, {"eV_higher": 0.55, "net_spin_moment_mu_B": 0, "new_bonds_angstrom": {"P26–P42": 2.27, "P29–P42": 2.27, "P42–P45": 2.27}, "broken_bonds_angstrom": {"In34–P42": 4.64, "P42–In50": 4.58, "P42–In53": 4.6}}, {"eV_higher": 1.41, "net_spin_moment_mu_B": 0, "new_bonds_angstrom": {"In1–O171": 2.29, "In22–P26": 2.71, "P26–P29": 2.16, "P26–P45": 2.25, "P29–P42": 2.26}, "broken_bonds_angstrom": {"In18–P26": 4.89, "In22–P29": 3.66, "In23–P26": 3.97, "P26–In36": 4.88}}]}}, {"charge": "+2", "formation_energy_eV": {"HSE06": 2.17, "HISS": 2.32, "r²SCAN": 2.75}, "in_HSE06": {"net_spin_moment_mu_B": 1, "atoms": [{"atom": "P29", "bonds_angstrom": {"P26": 2.243, "In21": 2.597, "In22": 2.612, "In38": 2.617}, "bond_angles_degrees": [102.8, 104.5, 108.8, 109.4, 109.8, 120.0], "iao_charge": -0.17, "iao_charge_in_the_clean_stack": -0.31}, {"atom": "P42", "bonds_angstrom": {"P26": 2.257, "In53": 2.586, "In50": 2.637, "In34": 2.641}, "bond_angles_degrees": [101.3, 104.0, 109.6, 111.0, 113.1, 116.6], "iao_charge": -0.19, "iao_charge_in_the_clean_stack": -0.32}, {"atom": "P45", "bonds_angstrom": {"P26": 2.259, "In54": 2.61, "In55": 2.64, "In40": 2.662}, "bond_angles_degrees": [103.2, 107.1, 108.1, 110.3, 111.4, 115.8], "iao_charge": -0.19, "iao_charge_in_the_clean_stack": -0.32}, {"atom": "P26", "bonds_angstrom": {"P29": 2.243, "P42": 2.257, "P45": 2.259}, "bond_angles_degrees": [105.1, 106.7, 108.1], "iao_charge": 0.12, "iao_charge_in_the_clean_stack": -0.32}, {"atom": "In36", "bonds_angstrom": {"P41": 2.523, "P27": 2.53, "P44": 2.579}, "bond_angles_degrees": [106.5, 107.5, 111.4], "iao_charge": 0.26, "iao_charge_in_the_clean_stack": 0.31}, {"atom": "In18", "bonds_angstrom": {"P9": 2.518, "P25": 2.587, "P10": 2.615}, "bond_angles_degrees": [105.1, 107.7, 120.8], "iao_charge": 0.28, "iao_charge_in_the_clean_stack": 0.31}, {"atom": "In23", "bonds_angstrom": {"P12": 2.518, "P13": 2.53, "P31": 2.54}, "bond_angles_degrees": [114.9, 116.5, 127.1], "iao_charge": 0.47, "iao_charge_in_the_clean_stack": 0.35}], "distances_across_the_defect_angstrom": {"P29–P26": 2.24, "P42–P26": 2.26, "P45–P26": 2.26, "P29–P45": 3.57, "P29–P42": 3.61, "P42–P45": 3.66}, "new_bonds_angstrom": {"P26–P29": 2.24, "P26–P42": 2.26, "P26–P45": 2.26}, "broken_bonds_angstrom": {"In18–P26": 4.27, "In23–P26": 4.95, "P26–In36": 4.15}, "largest_move_of_a_host_atom_angstrom": {"within 5 Å": 2.67, "beyond": 0.18}, "hirshfeld_spins": {"In36": 0.26, "In18": 0.23, "P9": 0.07, "P27": 0.06}, "hyperfine_couplings_MHz": [{"atom": "In36", "isotope": "In-115", "isotropic": 885.1, "principal_values": [802.3, 809.4, 1043.7]}, {"atom": "In18", "isotope": "In-115", "isotropic": 479.4, "principal_values": [407.0, 413.0, 618.2]}, {"atom": "P26", "isotope": "P-31", "isotropic": 289.5, "principal_values": [280.8, 282.5, 305.2]}, {"atom": "P27", "isotope": "P-31", "isotropic": 51.5, "principal_values": [28.3, 29.9, 96.3]}], "localised_orbitals": [{"eV": -0.06, "spin": "up", "filling": 1.0, "share_on_the_near_atoms": 0.53, "largest_shares": {"In36": 0.18, "In18": 0.17, "P9": 0.07, "P27": 0.06}}, {"eV": 0.79, "spin": "down", "filling": 0.0, "share_on_the_near_atoms": 0.55, "largest_shares": {"In36": 0.22, "In18": 0.2, "P9": 0.06, "P27": 0.05}}, {"eV": 1.95, "spin": "up", "filling": 0.0, "share_on_the_near_atoms": 0.47, "largest_shares": {"P26": 0.1, "P29": 0.07, "P45": 0.05, "P42": 0.04}}, {"eV": 1.97, "spin": "down", "filling": 0.0, "share_on_the_near_atoms": 0.45, "largest_shares": {"P26": 0.09, "P29": 0.07, "P45": 0.04, "P42": 0.04}}], "included_correction_for_periodic_images_eV": 0.21, "near_atoms_angstrom": {"P26": [0.06, -0.07, 0.06], "P29": [1.43, -1.39, -1.13], "P45": [1.42, 1.16, 1.38], "P42": [-1.16, -1.43, 1.39], "In21": [0.02, -2.85, -2.75], "In22": [2.86, 0.07, -2.76], "In55": [0.01, 2.79, 2.9], "In50": [-2.83, -0.04, 2.88], "In36": [-2.98, 2.76, -0.12], "In40": [2.93, 2.82, -0.05], "In34": [-2.84, -2.96, 0.03], "In18": [-3.02, 0.26, -2.88], "In54": [3.03, -0.2, 2.93], "In53": [0.15, -3.09, 2.87], "In38": [3.0, -3.08, 0.09], "P10": [-1.22, -1.11, -4.2], "P44": [-1.44, 4.22, 1.34], "P25": [-4.28, -1.48, -1.45], "P41": [-4.39, 1.35, 1.44], "P31": [1.5, 4.29, -1.63], "In23": [0.42, 3.2, -3.65], "P13": [1.7, 1.3, -4.73], "P27": [-4.41, 4.35, -1.47], "P9": [-4.24, 1.71, -4.53], "P12": [-1.52, 4.47, -4.63]}}, "change of HSE06's formation energy in a cell of twice the area, eV": 0.0, "higher_forms_without_the_electronic_search": {"r²SCAN": [{"eV_higher": 0.22, "net_spin_moment_mu_B": 1, "new_bonds_angstrom": {"P26–P42": 2.27, "P29–P42": 2.27, "P42–P45": 2.26}, "broken_bonds_angstrom": {"In34–P42": 4.26, "P42–In50": 4.51, "P42–In53": 4.21}}, {"eV_higher": 0.33, "net_spin_moment_mu_B": 1, "new_bonds_angstrom": {"P26–P45": 2.29, "P29–P45": 2.26, "P42–P45": 2.26}, "broken_bonds_angstrom": {"In40–P45": 4.53, "P45–In54": 4.19, "P45–In55": 4.42}}, {"eV_higher": 1.27, "net_spin_moment_mu_B": 1, "new_bonds_angstrom": {"In1–O171": 2.42, "In22–P26": 2.71, "P26–P29": 2.16, "P26–P45": 2.24, "P29–P42": 2.26}, "broken_bonds_angstrom": {"In18–P26": 4.47, "In22–P29": 3.7, "In23–P26": 4.01, "P26–In36": 4.42}}]}}, {"charge": "+1", "formation_energy_eV": {"HSE06": 2.31, "HISS": 2.67, "r²SCAN": 2.65}, "in_HSE06": {"net_spin_moment_mu_B": 0, "atoms": [{"atom": "P29", "bonds_angstrom": {"P26": 2.239, "In21": 2.594, "In38": 2.61, "In22": 2.614}, "bond_angles_degrees": [102.9, 105.5, 108.4, 109.3, 109.4, 120.0], "iao_charge": -0.17, "iao_charge_in_the_clean_stack": -0.31}, {"atom": "P42", "bonds_angstrom": {"P26": 2.262, "In53": 2.58, "In50": 2.641, "In34": 2.654}, "bond_angles_degrees": [100.5, 104.5, 110.5, 110.8, 113.1, 116.2], "iao_charge": -0.2, "iao_charge_in_the_clean_stack": -0.32}, {"atom": "P45", "bonds_angstrom": {"P26": 2.256, "In54": 2.598, "In55": 2.638, "In40": 2.668}, "bond_angles_degrees": [103.1, 107.7, 109.0, 109.7, 111.0, 115.5], "iao_charge": -0.19, "iao_charge_in_the_clean_stack": -0.32}, {"atom": "P26", "bonds_angstrom": {"P29": 2.239, "P45": 2.256, "P42": 2.262}, "bond_angles_degrees": [105.3, 106.9, 108.8], "iao_charge": 0.11, "iao_charge_in_the_clean_stack": -0.32}, {"atom": "In18", "bonds_angstrom": {"P9": 2.577, "P25": 2.673, "P10": 2.716, "In36": 2.998}, "bond_angles_degrees": [96.4, 99.5, 100.1, 104.1, 112.7, 143.0], "iao_charge": 0.18, "iao_charge_in_the_clean_stack": 0.31}, {"atom": "In23", "bonds_angstrom": {"P12": 2.523, "P13": 2.533, "P31": 2.538}, "bond_angles_degrees": [115.2, 115.9, 127.1], "iao_charge": 0.47, "iao_charge_in_the_clean_stack": 0.35}, {"atom": "In36", "bonds_angstrom": {"P41": 2.586, "P27": 2.588, "P44": 2.675, "In18": 2.998}, "bond_angles_degrees": [97.5, 97.9, 99.0, 103.1, 103.9, 149.2], "iao_charge": 0.18, "iao_charge_in_the_clean_stack": 0.31}], "distances_across_the_defect_angstrom": {"P29–P26": 2.24, "P45–P26": 2.26, "P42–P26": 2.26, "P29–P45": 3.57, "P29–P42": 3.62, "P42–P45": 3.67}, "new_bonds_angstrom": {"In18–In36": 3.0, "P26–P29": 2.24, "P26–P42": 2.26, "P26–P45": 2.26}, "broken_bonds_angstrom": {"In18–P26": 4.07, "In23–P26": 4.96, "P26–In36": 3.95}, "largest_move_of_a_host_atom_angstrom": {"within 5 Å": 2.7, "beyond": 0.24}, "localised_orbitals": [{"eV": 2.11, "spin": "both", "filling": 0.0, "share_on_the_near_atoms": 0.46, "largest_shares": {"P26": 0.09, "P29": 0.07, "P45": 0.05, "P42": 0.05}}], "included_correction_for_periodic_images_eV": 0.06, "near_atoms_angstrom": {"P26": [0.1, -0.06, 0.07], "P42": [-1.15, -1.42, 1.38], "P29": [1.46, -1.38, -1.12], "P45": [1.47, 1.16, 1.39], "In36": [-2.84, 2.53, -0.4], "In21": [0.01, -2.79, -2.75], "In18": [-2.85, 0.56, -2.66], "In22": [2.89, 0.09, -2.75], "In55": [0.01, 2.8, 2.85], "In50": [-2.84, -0.02, 2.84], "In34": [-2.84, -2.93, 0.0], "In40": [2.96, 2.82, -0.06], "In53": [0.15, -3.1, 2.85], "In54": [3.06, -0.21, 2.92], "In38": [3.02, -3.09, 0.09], "P10": [-1.24, -1.03, -4.16], "P44": [-1.47, 4.14, 1.24], "P25": [-4.23, -1.42, -1.5], "P41": [-4.33, 1.4, 1.38], "P31": [1.52, 4.3, -1.62], "In23": [0.41, 3.21, -3.63], "P13": [1.7, 1.31, -4.71], "P27": [-4.37, 4.34, -1.43], "P9": [-4.18, 1.74, -4.52], "P12": [-1.52, 4.5, -4.63]}}, "change of HSE06's formation energy in a cell of twice the area, eV": -0.05, "higher_forms_without_the_electronic_search": {"r²SCAN": [{"eV_higher": 0.27, "net_spin_moment_mu_B": 0, "new_bonds_angstrom": {"In1–O171": 2.44, "In21–In38": 3.01, "P26–P29": 2.27, "P29–P42": 2.28, "P29–P45": 2.26}, "broken_bonds_angstrom": {"In21–P29": 3.97, "In22–P29": 4.34, "P29–In38": 4.09}}, {"eV_higher": 0.36, "net_spin_moment_mu_B": 0, "new_bonds_angstrom": {"P26–P45": 2.29, "P29–P45": 2.25, "P42–P45": 2.26, "In54–In55": 3.25}, "broken_bonds_angstrom": {"In40–P45": 4.51, "P45–In54": 3.98, "P45–In55": 4.02}}, {"eV_higher": 0.78, "net_spin_moment_mu_B": 0, "new_bonds_angstrom": {"In18–In36": 3.02, "P26–P29": 2.23, "P26–P42": 2.25, "P26–P45": 2.25}, "broken_bonds_angstrom": {"In18–P26": 5.19, "In23–P26": 6.02, "P26–In36": 5.04}}, {"eV_higher": 1.22, "net_spin_moment_mu_B": 0, "new_bonds_angstrom": {"In18–In36": 2.98, "In22–P26": 2.69, "P26–P29": 2.16, "P26–P45": 2.24, "P29–P42": 2.27}, "broken_bonds_angstrom": {"In18–P26": 4.24, "In22–P29": 3.71, "In23–P26": 4.01, "P26–In36": 4.24}}]}}, {"charge": "0", "formation_energy_eV": {"HSE06": 3.43, "HISS": 4.04, "r²SCAN": 3.45}, "in_HSE06": {"net_spin_moment_mu_B": 1, "atoms": [{"atom": "P29", "bonds_angstrom": {"P26": 2.239, "In21": 2.598, "In38": 2.61, "In22": 2.628}, "bond_angles_degrees": [102.3, 105.2, 108.3, 109.6, 109.8, 120.2], "iao_charge": -0.18, "iao_charge_in_the_clean_stack": -0.31}, {"atom": "P42", "bonds_angstrom": {"P26": 2.263, "In53": 2.575, "In50": 2.635, "In34": 2.666}, "bond_angles_degrees": [100.6, 105.2, 110.5, 110.6, 112.8, 116.0], "iao_charge": -0.2, "iao_charge_in_the_clean_stack": -0.32}, {"atom": "P45", "bonds_angstrom": {"P26": 2.257, "In54": 2.593, "In55": 2.633, "In40": 2.683}, "bond_angles_degrees": [102.8, 108.5, 109.0, 109.9, 110.6, 115.3], "iao_charge": -0.19, "iao_charge_in_the_clean_stack": -0.32}, {"atom": "P26", "bonds_angstrom": {"P29": 2.239, "P45": 2.257, "P42": 2.263}, "bond_angles_degrees": [105.3, 106.9, 109.1], "iao_charge": 0.12, "iao_charge_in_the_clean_stack": -0.32}, {"atom": "In23", "bonds_angstrom": {"P12": 2.616, "P13": 2.641, "P31": 2.641}, "bond_angles_degrees": [106.0, 106.4, 117.4], "iao_charge": 0.22, "iao_charge_in_the_clean_stack": 0.35}, {"atom": "In18", "bonds_angstrom": {"P9": 2.588, "P10": 2.702, "P25": 2.779, "In36": 2.993}, "bond_angles_degrees": [92.7, 97.1, 100.8, 104.3, 107.5, 148.7], "iao_charge": 0.15, "iao_charge_in_the_clean_stack": 0.31}, {"atom": "In36", "bonds_angstrom": {"P27": 2.581, "P41": 2.585, "P44": 2.666, "In18": 2.993}, "bond_angles_degrees": [98.5, 98.6, 99.1, 105.2, 105.4, 145.0], "iao_charge": 0.2, "iao_charge_in_the_clean_stack": 0.31}], "distances_across_the_defect_angstrom": {"P29–P26": 2.24, "P45–P26": 2.26, "P42–P26": 2.26, "P29–P45": 3.57, "P29–P42": 3.62, "P42–P45": 3.68}, "new_bonds_angstrom": {"In18–In36": 2.99, "P26–P29": 2.24, "P26–P42": 2.26, "P26–P45": 2.26}, "broken_bonds_angstrom": {"In18–P26": 3.99, "In23–P26": 4.44, "P26–In36": 3.99}, "largest_move_of_a_host_atom_angstrom": {"within 5 Å": 2.69, "beyond": 0.23}, "hirshfeld_spins": {"In23": 0.33, "In18": 0.08, "P12": 0.07, "P13": 0.07}, "hyperfine_couplings_MHz": [{"atom": "In23", "isotope": "In-115", "isotropic": 3600.6, "principal_values": [3506.4, 3515.4, 3779.9]}, {"atom": "In36", "isotope": "In-115", "isotropic": 624.1, "principal_values": [603.3, 611.1, 657.7]}, {"atom": "P13", "isotope": "P-31", "isotropic": 225.3, "principal_values": [201.2, 208.2, 266.6]}, {"atom": "P12", "isotope": "P-31", "isotropic": 180.2, "principal_values": [154.4, 157.7, 228.6]}], "localised_orbitals": [{"eV": -0.13, "spin": "up", "filling": 1.0, "share_on_the_near_atoms": 0.4, "largest_shares": {"P26": 0.08, "P9": 0.07, "In18": 0.06, "P42": 0.04}}, {"eV": 0.68, "spin": "up", "filling": 1.0, "share_on_the_near_atoms": 0.46, "largest_shares": {"In23": 0.27, "In18": 0.08, "In36": 0.07, "P13": 0.07}}, {"eV": 1.46, "spin": "down", "filling": 0.0, "share_on_the_near_atoms": 0.44, "largest_shares": {"In23": 0.27, "In18": 0.07, "P12": 0.07, "P13": 0.06}}, {"eV": 2.22, "spin": "down", "filling": 0.0, "share_on_the_near_atoms": 0.47, "largest_shares": {"P26": 0.1, "P29": 0.07, "P42": 0.06, "P45": 0.05}}], "included_correction_for_periodic_images_eV": -0.01, "near_atoms_angstrom": {"P26": [0.1, -0.07, 0.07], "P42": [-1.16, -1.43, 1.37], "P29": [1.46, -1.39, -1.13], "P45": [1.46, 1.16, 1.38], "In36": [-2.87, 2.57, -0.37], "In18": [-2.71, 0.67, -2.68], "In21": [0.0, -2.81, -2.74], "In55": [0.0, 2.79, 2.85], "In22": [2.86, 0.08, -2.79], "In50": [-2.84, -0.03, 2.83], "In40": [2.93, 2.84, -0.1], "In34": [-2.86, -2.92, -0.04], "In53": [0.14, -3.1, 2.84], "In54": [3.05, -0.21, 2.9], "In38": [3.02, -3.1, 0.08], "In23": [-0.04, 2.81, -3.32], "P10": [-1.24, -1.04, -4.16], "P44": [-1.47, 4.15, 1.26], "P25": [-4.2, -1.38, -1.54], "P31": [1.44, 4.24, -1.66], "P41": [-4.36, 1.39, 1.39], "P13": [1.65, 1.32, -4.7], "P27": [-4.38, 4.36, -1.44], "P9": [-4.17, 1.77, -4.51], "P12": [-1.51, 4.51, -4.65]}}, "change of HSE06's formation energy in a cell of twice the area, eV": -0.02, "higher_forms_without_the_electronic_search": {"r²SCAN": [{"eV_higher": 0.15, "net_spin_moment_mu_B": 1, "new_bonds_angstrom": {"P26–P42": 2.27, "P29–P42": 2.28, "In34–In53": 3.01, "P42–P45": 2.26}, "broken_bonds_angstrom": {"In34–P42": 4.03, "P42–In50": 4.04, "P42–In53": 3.93}}, {"eV_higher": 0.29, "net_spin_moment_mu_B": 1, "new_bonds_angstrom": {"In21–In38": 3.0, "P26–P29": 2.27, "P29–P42": 2.3, "P29–P45": 2.27}, "broken_bonds_angstrom": {"In21–P29": 3.96, "In22–P29": 3.83, "P29–In38": 4.06}}, {"eV_higher": 0.43, "net_spin_moment_mu_B": 1, "new_bonds_angstrom": {"P26–P45": 2.29, "P29–P45": 2.26, "P42–P45": 2.27, "In54–In55": 3.2}, "broken_bonds_angstrom": {"In40–P45": 4.0, "P45–In54": 3.95, "P45–In55": 3.97}}, {"eV_higher": 0.78, "net_spin_moment_mu_B": 1, "new_bonds_angstrom": {"In18–In36": 3.02, "P26–P29": 2.23, "P26–P42": 2.26, "P26–P45": 2.25}, "broken_bonds_angstrom": {"In18–P26": 5.13, "In23–P26": 5.54, "P26–In36": 5.08}}, {"eV_higher": 1.22, "net_spin_moment_mu_B": 1, "new_bonds_angstrom": {"In1–O171": 2.43, "P29–P42": 2.32}, "broken_bonds_angstrom": {"P42–In50": 3.99}}, {"eV_higher": 1.31, "net_spin_moment_mu_B": 1, "new_bonds_angstrom": {"P29–P45": 2.32}, "broken_bonds_angstrom": {"P45–In55": 4.0}}, {"eV_higher": 1.35, "net_spin_moment_mu_B": 1, "new_bonds_angstrom": {"In18–In36": 2.99, "In22–P26": 2.65, "P26–P29": 2.17, "P26–P45": 2.25, "P29–P42": 2.52}, "broken_bonds_angstrom": {"In18–P26": 4.19, "In22–P29": 3.59, "In23–P26": 3.97, "P26–In36": 4.27}}]}}, {"charge": "−1", "formation_energy_eV": {"HSE06": 4.49, "HISS": 5.33, "r²SCAN": 4.25}, "in_HSE06": {"net_spin_moment_mu_B": 0, "atoms": [{"atom": "P29", "bonds_angstrom": {"P26": 2.24, "In21": 2.601, "In38": 2.609, "In22": 2.647}, "bond_angles_degrees": [102.3, 104.8, 107.8, 110.1, 110.2, 120.0], "iao_charge": -0.19, "iao_charge_in_the_clean_stack": -0.31}, {"atom": "P42", "bonds_angstrom": {"P26": 2.268, "In53": 2.572, "In50": 2.636, "In34": 2.691}, "bond_angles_degrees": [100.5, 105.6, 110.1, 110.8, 113.0, 115.7], "iao_charge": -0.21, "iao_charge_in_the_clean_stack": -0.32}, {"atom": "P45", "bonds_angstrom": {"P26": 2.258, "In54": 2.591, "In55": 2.635, "In40": 2.694}, "bond_angles_degrees": [103.1, 108.8, 109.1, 110.0, 110.2, 115.0], "iao_charge": -0.2, "iao_charge_in_the_clean_stack": -0.32}, {"atom": "P26", "bonds_angstrom": {"P29": 2.24, "P45": 2.258, "P42": 2.268}, "bond_angles_degrees": [105.1, 107.2, 109.4], "iao_charge": 0.12, "iao_charge_in_the_clean_stack": -0.32}, {"atom": "In18", "bonds_angstrom": {"P9": 2.617, "P10": 2.735, "In36": 2.91, "In23": 2.911}, "bond_angles_degrees": [89.8, 90.3, 99.3, 100.7, 105.4, 154.9], "iao_charge": 0.08, "iao_charge_in_the_clean_stack": 0.31}, {"atom": "P25", "bonds_angstrom": {"In34": 2.52, "In33": 2.538, "In17": 2.543}, "bond_angles_degrees": [97.8, 100.0, 105.4], "iao_charge": -0.36, "iao_charge_in_the_clean_stack": -0.32}, {"atom": "In23", "bonds_angstrom": {"P12": 2.665, "P13": 2.668, "P31": 2.686, "In18": 2.911}, "bond_angles_degrees": [96.2, 101.7, 103.2, 109.8, 115.5, 130.5], "iao_charge": 0.14, "iao_charge_in_the_clean_stack": 0.35}, {"atom": "In36", "bonds_angstrom": {"P41": 2.57, "P27": 2.6, "P44": 2.695, "In18": 2.91}, "bond_angles_degrees": [96.1, 97.6, 100.1, 107.0, 116.2, 134.9], "iao_charge": 0.16, "iao_charge_in_the_clean_stack": 0.31}], "distances_across_the_defect_angstrom": {"P29–P26": 2.24, "P45–P26": 2.26, "P42–P26": 2.27, "P29–P45": 3.57, "P29–P42": 3.63, "P42–P45": 3.69}, "new_bonds_angstrom": {"In18–In23": 2.91, "In18–In36": 2.91, "P26–P29": 2.24, "P26–P42": 2.27, "P26–P45": 2.26}, "broken_bonds_angstrom": {"In18–P25": 3.16, "In18–P26": 3.87, "In23–P26": 4.36, "P26–In36": 3.99}, "largest_move_of_a_host_atom_angstrom": {"within 5 Å": 2.67, "beyond": 0.27}, "localised_orbitals": [{"eV": 0.83, "spin": "both", "filling": 1.0, "share_on_the_near_atoms": 0.48, "largest_shares": {"In23": 0.18, "In36": 0.12, "In18": 0.12, "P12": 0.06}}, {"eV": 2.34, "spin": "both", "filling": 0.0, "share_on_the_near_atoms": 0.44, "largest_shares": {"P26": 0.09, "P29": 0.06, "P42": 0.06, "P45": 0.05}}], "included_correction_for_periodic_images_eV": -0.01, "near_atoms_angstrom": {"P26": [0.08, -0.07, 0.06], "P42": [-1.18, -1.43, 1.35], "P29": [1.46, -1.37, -1.14], "P45": [1.44, 1.17, 1.37], "In18": [-2.39, 0.98, -2.73], "In36": [-2.94, 2.51, -0.32], "In21": [-0.01, -2.81, -2.74], "In55": [-0.02, 2.8, 2.84], "In50": [-2.86, -0.03, 2.83], "In22": [2.87, 0.09, -2.82], "In40": [2.91, 2.85, -0.13], "In34": [-2.91, -2.92, -0.07], "In53": [0.11, -3.09, 2.82], "In54": [3.03, -0.2, 2.89], "In23": [-0.11, 2.69, -3.32], "In38": [2.99, -3.1, 0.07], "P10": [-1.24, -1.04, -4.17], "P44": [-1.5, 4.15, 1.27], "P25": [-4.18, -1.36, -1.59], "P31": [1.39, 4.2, -1.69], "P41": [-4.43, 1.37, 1.44], "P13": [1.69, 1.33, -4.73], "In33": [-5.82, -0.13, -0.09], "P27": [-4.38, 4.38, -1.42], "P9": [-4.11, 1.83, -4.51], "P12": [-1.48, 4.54, -4.67], "In17": [5.98, -3.0, -2.63]}}, "change of HSE06's formation energy in a cell of twice the area, eV": 0.04, "higher_forms_without_the_electronic_search": {"HSE06": [{"eV_higher": 0.76, "net_spin_moment_mu_B": 2}], "r²SCAN": [{"eV_higher": 0.29, "net_spin_moment_mu_B": 0, "new_bonds_angstrom": {"In21–In38": 3.01, "P26–P29": 2.25, "P29–P45": 2.28}, "broken_bonds_angstrom": {"In21–P29": 3.72, "P29–In38": 3.97}}, {"eV_higher": 0.42, "net_spin_moment_mu_B": 0, "new_bonds_angstrom": {"P26–P42": 2.27, "P29–P42": 2.27, "In34–In53": 2.93, "P42–P45": 2.27, "In50–In53": 3.02}, "broken_bonds_angstrom": {"In34–P42": 4.03, "P42–In50": 3.97, "P42–In53": 3.69}}, {"eV_higher": 0.6, "net_spin_moment_mu_B": 2}, {"eV_higher": 0.64, "net_spin_moment_mu_B": 0, "new_bonds_angstrom": {"P26–P45": 2.3, "P29–P45": 2.26, "In40–In55": 3.01, "P42–P45": 2.27, "In54–In55": 3.03}, "broken_bonds_angstrom": {"In40–P45": 3.91, "P45–In54": 3.99, "P45–In55": 3.69}}, {"eV_higher": 0.73, "net_spin_moment_mu_B": 0, "new_bonds_angstrom": {"P29–P45": 2.33}, "broken_bonds_angstrom": {"P45–In55": 3.89}}, {"eV_higher": 0.77, "net_spin_moment_mu_B": 0, "new_bonds_angstrom": {"In18–In23": 2.92, "In18–In36": 2.94, "P26–P29": 2.24, "P26–P42": 2.26, "P26–P45": 2.25}, "broken_bonds_angstrom": {"In18–P25": 3.11, "In18–P26": 5.04, "In23–P26": 5.47, "P26–In36": 5.06}}]}}, {"charge": "−2", "formation_energy_eV": {"HSE06": 5.86, "HISS": 6.74, "r²SCAN": 5.23}, "in_HSE06": {"net_spin_moment_mu_B": 1, "atoms": [{"atom": "P29", "bonds_angstrom": {"In21": 2.529, "In22": 2.542, "In38": 2.566}, "bond_angles_degrees": [109.2, 109.2, 112.6], "iao_charge": -0.15, "iao_charge_in_the_clean_stack": -0.31}, {"atom": "P42", "bonds_angstrom": {"In53": 2.511, "In34": 2.518, "In50": 2.538}, "bond_angles_degrees": [99.8, 100.8, 103.9], "iao_charge": -0.35, "iao_charge_in_the_clean_stack": -0.32}, {"atom": "P45", "bonds_angstrom": {"In54": 2.522, "In40": 2.531, "In55": 2.537}, "bond_angles_degrees": [101.2, 102.6, 103.4], "iao_charge": -0.35, "iao_charge_in_the_clean_stack": -0.32}, {"atom": "P26", "bonds_angstrom": {"In18": 2.494, "In23": 2.532, "In36": 2.532}, "bond_angles_degrees": [98.4, 99.6, 107.4], "iao_charge": -0.36, "iao_charge_in_the_clean_stack": -0.32}], "distances_across_the_defect_angstrom": {"P42–P45": 3.64, "P45–P26": 3.7, "P29–P42": 3.74, "P29–P45": 3.77, "P42–P26": 3.81, "P29–P26": 3.93}, "largest_move_of_a_host_atom_angstrom": {"within 5 Å": 0.35, "beyond": 0.22}, "hirshfeld_spins": {"P29": 0.6}, "hyperfine_couplings_MHz": [{"atom": "P29", "isotope": "P-31", "isotropic": 399.4, "principal_values": [175.8, 177.9, 844.4]}, {"atom": "P42", "isotope": "P-31", "isotropic": 87.6, "principal_values": [77.1, 77.8, 108.1]}, {"atom": "P14", "isotope": "P-31", "isotropic": 48.0, "principal_values": [29.8, 30.6, 83.7]}, {"atom": "P45", "isotope": "P-31", "isotropic": 51.4, "principal_values": [43.7, 44.2, 66.4]}], "localised_orbitals": [{"eV": 0.2, "spin": "up", "filling": 1.0, "share_on_the_near_atoms": 0.45, "largest_shares": {"P45": 0.19, "P42": 0.06, "P29": 0.04, "P48": 0.04}}, {"eV": 0.23, "spin": "down", "filling": 1.0, "share_on_the_near_atoms": 0.64, "largest_shares": {"P42": 0.26, "P45": 0.17}}, {"eV": 0.32, "spin": "up", "filling": 1.0, "share_on_the_near_atoms": 0.57, "largest_shares": {"P26": 0.24, "P45": 0.14, "P9": 0.05, "P27": 0.04}}, {"eV": 0.36, "spin": "down", "filling": 1.0, "share_on_the_near_atoms": 0.61, "largest_shares": {"P26": 0.24, "P45": 0.16, "P9": 0.04}}, {"eV": 1.27, "spin": "down", "filling": 0.0, "share_on_the_near_atoms": 0.73, "largest_shares": {"P29": 0.5}}], "included_correction_for_periodic_images_eV": 0.23, "near_atoms_angstrom": {"P42": [-1.22, -1.33, 1.24], "P45": [1.36, 1.24, 1.29], "P26": [-1.17, 1.39, -1.42], "P29": [1.5, -1.49, -1.32], "In36": [-2.75, 2.84, -0.08], "In50": [-2.81, -0.1, 2.79], "In22": [2.84, 0.1, -2.78], "In55": [0.12, 2.81, 2.85], "In21": [-0.01, -2.89, -2.77], "In53": [-0.02, -2.93, 2.77], "In40": [2.89, 2.85, 0.08], "In34": [-2.84, -2.89, 0.12], "In18": [-2.85, 0.28, -2.89], "In54": [2.94, 0.01, 2.82], "In23": [-0.03, 2.88, -3.12], "In38": [3.01, -3.03, 0.08], "P10": [-1.25, -1.22, -4.34]}}, "change of HSE06's formation energy in a cell of twice the area, eV": 0.07, "higher_forms_without_the_electronic_search": {"r²SCAN": [{"eV_higher": 0.75, "net_spin_moment_mu_B": 1, "new_bonds_angstrom": {"In18–In23": 2.98, "In18–In36": 2.93, "P26–P42": 2.24, "P26–P45": 2.24}, "broken_bonds_angstrom": {"In18–P25": 3.01, "In18–P26": 3.76, "In23–P26": 4.23, "P26–In36": 3.41}}, {"eV_higher": 0.89, "net_spin_moment_mu_B": 1, "new_bonds_angstrom": {"In21–In38": 3.08, "P26–P29": 2.26}, "broken_bonds_angstrom": {"In21–P29": 2.96, "P29–In38": 3.78}}, {"eV_higher": 0.94, "net_spin_moment_mu_B": 1, "new_bonds_angstrom": {"P29–P45": 2.28, "P42–P45": 2.31}, "broken_bonds_angstrom": {"In40–P45": 3.5, "P45–In55": 3.48}}]}}, {"charge": "−3", "formation_energy_eV": {"HSE06": 6.77, "HISS": 7.94, "r²SCAN": 5.92}, "in_HSE06": {"net_spin_moment_mu_B": 0, "atoms": [{"atom": "P29", "bonds_angstrom": {"In21": 2.496, "In22": 2.51, "In38": 2.518}, "bond_angles_degrees": [100.8, 101.0, 103.1], "iao_charge": -0.33, "iao_charge_in_the_clean_stack": -0.31}, {"atom": "P42", "bonds_angstrom": {"In53": 2.508, "In50": 2.518, "In34": 2.522}, "bond_angles_degrees": [100.0, 100.8, 105.4], "iao_charge": -0.34, "iao_charge_in_the_clean_stack": -0.32}, {"atom": "P45", "bonds_angstrom": {"In54": 2.519, "In55": 2.523, "In40": 2.536}, "bond_angles_degrees": [101.8, 102.2, 104.7], "iao_charge": -0.34, "iao_charge_in_the_clean_stack": -0.32}, {"atom": "P26", "bonds_angstrom": {"In18": 2.491, "In36": 2.521, "In23": 2.532}, "bond_angles_degrees": [98.9, 99.0, 108.3], "iao_charge": -0.35, "iao_charge_in_the_clean_stack": -0.32}], "distances_across_the_defect_angstrom": {"P29–P42": 3.54, "P29–P45": 3.56, "P42–P45": 3.63, "P45–P26": 3.68, "P29–P26": 3.72, "P42–P26": 3.8}, "largest_move_of_a_host_atom_angstrom": {"within 5 Å": 0.36, "beyond": 0.32}, "localised_orbitals": [{"eV": 0.45, "spin": "both", "filling": 1.0, "share_on_the_near_atoms": 0.66, "largest_shares": {"P42": 0.27, "P45": 0.16}}, {"eV": 0.58, "spin": "both", "filling": 1.0, "share_on_the_near_atoms": 0.63, "largest_shares": {"P26": 0.21, "P45": 0.19, "P9": 0.04, "P42": 0.04}}, {"eV": 0.73, "spin": "both", "filling": 1.0, "share_on_the_near_atoms": 0.61, "largest_shares": {"P29": 0.28, "P26": 0.09, "P42": 0.06, "P32": 0.05}}], "included_correction_for_periodic_images_eV": 0.52, "near_atoms_angstrom": {"P29": [1.33, -1.33, -1.14], "P42": [-1.26, -1.3, 1.27], "P45": [1.32, 1.26, 1.31], "P26": [-1.18, 1.41, -1.39], "In22": [2.79, -0.05, -2.73], "In21": [0.12, -2.83, -2.72], "In36": [-2.78, 2.86, -0.08], "In53": [-0.02, -2.92, 2.73], "In50": [-2.85, -0.09, 2.81], "In55": [0.11, 2.84, 2.86], "In40": [2.87, 2.83, 0.06], "In34": [-2.83, -2.88, 0.1], "In54": [2.93, 0.01, 2.79], "In18": [-2.83, 0.28, -2.89], "In38": [2.93, -2.95, -0.07], "In23": [-0.02, 2.86, -3.11], "P10": [-1.23, -1.21, -4.34]}}, "change of HSE06's formation energy in a cell of twice the area, eV": 0.0}], "to_add_to_HSE06's_formation_energies_eV": {"with In from InP that is in equilibrium with the element P": -0.67}, "agreement_of_the_functionals": {"formation_energies_of_one_sign": "7 of 7"}, "run_times": ["r²SCAN relaxation in our DFT code (221 atoms): 172 s on 16 vCPUs (AMD EPYC).", "search of the defect's forms with the learned potential PET-MAD, 2 runs (220 atoms): 227 to 279 s each on 16 vCPUs (AMD EPYC).", "r²SCAN single point with a search for lower states in our DFT code (221 atoms): 195 s on 32 vCPUs (AMD EPYC).", "r²SCAN rough single points on the proposed forms in our DFT code, 8 runs (220 atoms): 91 to 346 s each on 16 vCPUs (AMD EPYC 9755, Intel Xeon 6975P-C).", "r²SCAN relaxation in our DFT code, 68 runs (220 to 221 atoms): 14 to 45 s each on one H100.", "relaxations with a learned potential, and not DFT, 14 runs (220 atoms): 6 to 12 s each on one shared H100.", "r²SCAN single point with a search for lower states in our DFT code, 7 runs (220 atoms): 18 to 20 s each on one H100.", "HSE06 relaxation in our DFT code (221 atoms): 416 s on 32 vCPUs (AMD EPYC).", "HSE06 single point with a search for lower states in our DFT code (221 atoms): 71 s on one H200.", "HSE06 relaxation in our DFT code, 17 runs (220 to 442 atoms): 22 to 151 s each on one H100.", "HSE06 single point with a search for lower states in our DFT code, 17 runs (220 atoms): 58 to 253 s each on one H100.", "HISS single point with a search for lower states in our DFT code, 7 runs (220 atoms): 76 to 100 s each on one H100.", "HISS single point with a search for lower states in our DFT code (221 atoms): 102 s on one H200.", "TASK single point with a search for lower states in our DFT code, 7 runs (220 atoms): 17 to 30 s each on one H100.", "TASK single point with a search for lower states in our DFT code (221 atoms): 180 s on 32 vCPUs (AMD EPYC)."]}